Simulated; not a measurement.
{"material": "amorphous SiO₂/largely crystalline HfO₂ with an oxide layer of 50% Ca and 50% V", "family": "dipole layers between amorphous silica and largely crystalline hafnia", "design": {"dopant": "V", "codopant": "Ca", "share": 50}, "added_cations_1e14_per_cm2": {"Ca": 3.63, "V": 3.63}, "method": "Learned potentials made this structure. NEP89 quenched the two films, and PET-MAD relaxed them, and then, with every mass set to 25 u, melted the middle of the stack at 5000 K, held it at 3200 K for 4.5 ps, cooled it to 1400 K in 9 ps and then to 100 K, and relaxed it. r²SCAN at 500 eV (PAW, Γ point, dipole correction) then relaxed it for up to 12 steps, towards 0.12 eV/Å. Atoms tagged 0 stayed where the potentials put them, and those tagged 2 moved as one body. The undoped stacks' and crystalline oxides' values were calculated beforehand in the DFT code, with the same PAW files. A threshold shift is the vacuum step of a blank, which is the same stack with a layer of HfO₂, less this stack's.", "check_against_measurements": "This method missed its check: for six elements, differences between mean shifts were 0.32 V off, where 0.25 was allowed and predicting no change gives 0.44. That supports a large change's direction, and not its size. The other quantities are unchecked. No measured shift was compared for Ca. No measured shift was compared for V.", "limits": "There is no silicon channel, gate metal or fixed charge, and the layer was put at the interface by hand. The potentials have no explicit long-range electrostatics. PET-MAD's energies favour large dipoles more than r²SCAN's do, so it probably exaggerates differences between layers. The slab's free faces can set its gap. The melt's height is fixed by an assumed volume for each oxide, which the added thickness mostly repeats.", "note": "This is one small glass. Its step scatters from glass to glass by 0.6 to 1.2 V, depending on the layer, so only the mean of many is a prediction. A state's shares are as the DFT code divides it among the atoms, and another division would give other shares.", "zero_of_the_shifts": "The blank only adds HfO₂ to HfO₂, which should shift nothing, yet its vacuum step lies 0.26 ± 0.05 V from that of the stack with no layer, for an unknown cause. So the zero of these shifts is unsure by about that much, and those from the blank were mostly more negative than the measured ones.", "threshold_shift_of_all_cells_V": {"mean": -0.454, "standard_error": 0.074, "cells": 126, "mean_from_the_stack_with_no_layer": -0.197}, "r2SCAN": {"vacuum_step_hafnia_less_silica_eV": -1.95, "slab_gap_eV": 2.381, "highest_filled_state_shares": {"O": 0.93, "Si": 0.02, "Hf": 0.04, "V": 0.01, "Ca": 0.01}, "lowest_empty_state_shares": {"O": 0.26, "Si": 0.01, "Hf": 0.01, "V": 0.72, "Ca": 0.01}, "threshold_shift_V": 0.159, "largest_force_left_eV_per_angstrom": 0.086, "dopants": {"Ca": {"effective_coordination_number": 4.73, "oxygen_bond_angstrom": 2.348, "share_of_its_oxygens_on_Si": 0.33, "share_of_its_oxygens_on_Hf": 0.53}, "V": {"effective_coordination_number": 3.94, "oxygen_bond_angstrom": 1.74, "share_of_its_oxygens_on_Si": 0.31, "share_of_its_oxygens_on_Hf": 0.44}}, "Si_O_Si_bridges": 41, "oxygens_on_one_Si": 14, "O_O_bonds": 0}, "structure_from_the_learned_potentials": {"cell_angstrom": [10.5, 10.5, 29.0], "elements": "O O Si O Si O Si O O O O Si O Si O O Si O O O O O O Si O O O O Si O O O Si Si Si O O Si O O Si O Si O O Si Si O O Si O Si Si O Si Si O O O O O O O O O O O Si O O Si Si Hf O O Hf O Hf Hf O O O O O O Hf O Hf O O O O O Hf Hf O Hf Hf O O Hf Hf O O Hf Hf Hf O O Hf O Hf O O O O O O Hf Hf O O O Hf O Hf O O O O O O O O O O O O Hf O O O Hf Hf O O O V O Ca Ca O O O O O V O V Ca Ca O O O V O", "tags": "1110001100010010101011111100111101111010010011000101000010111001101101012222221122122222112122221221112112112121112222121212112111211111211211211111111111111111111111", "positions_angstrom": [[6.925, 2.564, 10.415], [3.255, 5.554, 9.813], [0.678, 6.177, 10.699], [10.055, 2.446, 8.874], [4.059, 4.326, 5.924], [10.076, 6.903, 7.716], [3.385, 6.262, 11.279], [8.596, 4.151, 16.976], [9.13, 8.247, 5.837], [6.52, 6.773, 7.679], [8.006, 0.011, 5.769], [4.481, 9.134, 10.632], [5.602, 4.932, 5.858], [1.937, 6.441, 5.616], [1.127, 7.374, 9.67], [5.473, 0.71, 6.507], [7.494, 7.283, 14.141], [7.048, 4.171, 7.911], [7.472, 6.969, 12.499], [9.766, 10.467, 7.622], [9.038, 0.279, 10.002], [5.501, 8.294, 9.693], [3.879, 10.431, 9.827], [3.138, 1.344, 9.423], [5.523, 4.664, 9.671], [9.781, 6.55, 11.392], [3.003, 5.303, 5.078], [2.064, 6.485, 7.242], [9.196, 0.001, 11.55], [8.444, 4.504, 9.914], [3.772, 2.85, 9.605], [4.386, 5.724, 12.39], [3.913, 1.186, 6.351], [8.484, 7.496, 11.345], [6.972, 3.942, 9.508], [5.128, 9.768, 11.993], [1.831, 6.126, 11.834], [9.46, 9.825, 6.132], [10.188, 4.456, 14.097], [7.665, 1.368, 7.964], [1.809, 9.397, 5.874], [7.95, 7.599, 9.805], [6.841, 5.403, 6.856], [6.835, 9.361, 7.883], [8.912, 8.962, 11.844], [9.836, 3.632, 10.033], [6.793, 7.977, 8.738], [0.389, 10.054, 5.348], [3.007, 0.001, 5.641], [4.523, 4.832, 19.268], [3.948, 2.685, 5.632], [4.018, 4.361, 9.034], [1.074, 7.456, 8.077], [0.328, 6.162, 5.311], [9.141, 1.09, 8.638], [9.542, 6.713, 6.189], [1.057, 2.39, 13.039], [3.537, 4.511, 7.405], [0.857, 6.887, 15.73], [2.705, 9.185, 14.536], [0.512, 4.744, 9.935], [3.166, 1.264, 7.796], [1.465, 8.93, 7.436], [9.805, 2.865, 11.442], [3.518, 7.927, 11.188], [2.218, 7.992, 5.112], [0.198, 0.201, 12.162], [7.168, 2.228, 12.014], [8.254, 5.712, 6.076], [1.771, 1.43, 10.346], [6.946, 0.243, 7.013], [1.52, 1.203, 11.976], [9.802, 8.85, 23.484], [2.798, 2.353, 21.916], [8.047, 4.757, 23.911], [8.05, 0.943, 22.396], [9.796, 2.355, 21.913], [4.549, 0.943, 22.399], [2.608, 2.859, 19.812], [6.888, 1.833, 18.076], [2.798, 7.601, 21.899], [1.05, 9.995, 23.916], [8.03, 1.262, 20.296], [8.053, 9.999, 23.917], [9.8, 5.074, 22.096], [6.3, 8.852, 23.488], [6.298, 10.328, 22.107], [1.051, 6.189, 22.379], [2.727, 6.957, 17.833], [8.104, 9.0, 19.966], [4.546, 9.999, 23.922], [2.314, 9.46, 19.031], [9.805, 7.601, 21.896], [2.8, 3.606, 23.497], [6.299, 3.61, 23.492], [8.047, 2.313, 23.868], [2.795, 7.612, 19.671], [9.798, 3.608, 23.495], [9.801, 10.328, 22.101], [3.186, 4.416, 18.515], [4.229, 10.38, 18.754], [7.756, 5.39, 18.425], [4.551, 2.311, 23.872], [5.92, 4.408, 18.558], [6.369, 8.025, 19.729], [1.05, 0.942, 22.395], [9.817, 2.728, 19.9], [8.136, 0.222, 16.51], [1.049, 7.553, 23.855], [9.695, 7.672, 19.618], [1.05, 4.751, 23.913], [9.837, 5.542, 15.968], [9.425, 6.515, 17.914], [6.576, 6.989, 18.07], [6.3, 5.075, 22.091], [8.052, 7.559, 23.85], [6.295, 2.354, 21.912], [2.801, 5.072, 22.099], [0.981, 0.346, 18.331], [8.05, 6.192, 22.377], [1.222, 0.176, 16.3], [4.551, 4.756, 23.913], [8.039, 6.463, 20.207], [2.799, 8.85, 23.487], [0.985, 1.263, 20.252], [8.15, 0.092, 18.569], [1.045, 2.308, 23.869], [3.309, 5.689, 15.42], [7.821, 3.434, 12.866], [4.494, 8.792, 19.99], [6.302, 7.604, 21.898], [0.984, 6.888, 20.198], [8.12, 3.839, 19.796], [0.9, 3.847, 19.874], [6.242, 9.723, 18.42], [9.776, 1.568, 18.244], [4.553, 7.558, 23.85], [3.498, 1.209, 14.727], [6.366, 2.639, 19.828], [2.799, 10.326, 22.103], [1.023, 4.609, 16.737], [6.401, 3.0, 15.326], [4.55, 6.19, 22.378], [7.831, 2.339, 16.269], [4.108, 9.939, 16.76], [8.205, 8.617, 14.66], [4.524, 6.274, 20.067], [9.865, 3.04, 13.333], [5.941, 7.249, 14.618], [6.025, 4.644, 13.876], [6.353, 9.128, 16.079], [2.796, 1.452, 18.372], [8.195, 5.993, 14.866], [4.534, 3.664, 20.42], [5.614, 1.958, 12.566], [9.301, 2.023, 14.644], [4.674, 0.585, 13.17], [8.044, 0.873, 12.294], [2.105, 5.937, 16.52], [9.724, 10.18, 14.944], [3.844, 7.333, 13.913], [2.944, 0.603, 12.412], [5.596, 10.43, 14.346], [10.048, 9.399, 18.535], [2.866, 10.426, 15.594], [4.805, 1.167, 20.182]]}, "structure_after_r2SCAN": {"cell_angstrom": [10.5, 10.5, 29.0], "elements": "O O Si O Si O Si O O O O Si O Si O O Si O O O O O O Si O O O O Si O O O Si Si Si O O Si O O Si O Si O O Si Si O O Si O Si Si O Si Si O O O O O O O O O O O Si O O Si Si Hf O O Hf O Hf Hf O O O O O O Hf O Hf O O O O O Hf Hf O Hf Hf O O Hf Hf O O Hf Hf Hf O O Hf O Hf O O O O O O Hf Hf O O O Hf O Hf O O O O O O O O O O O O Hf O O O Hf Hf O O O V O Ca Ca O O O O O V O V Ca Ca O O O V O", "tags": "1110001100010010101011111100111101111010010011000101000010111001101101012222221122122222112122221221112112112121112222121212112111211111211211211111111111111111111111", "positions_angstrom": [[6.984, 2.544, 10.369], [3.278, 5.58, 9.79], [0.682, 6.188, 10.69], [10.055, 2.446, 8.874], [4.059, 4.326, 5.924], [10.076, 6.903, 7.716], [3.385, 6.307, 11.246], [8.632, 4.35, 16.851], [9.13, 8.247, 5.837], [6.52, 6.773, 7.679], [8.006, 0.011, 5.769], [4.482, 9.152, 10.609], [5.602, 4.932, 5.858], [1.937, 6.441, 5.616], [1.123, 7.389, 9.67], [5.473, 0.71, 6.507], [7.487, 7.37, 14.096], [7.048, 4.171, 7.911], [7.464, 7.044, 12.458], [9.766, 10.467, 7.622], [9.059, 0.279, 9.998], [5.5, 8.286, 9.691], [3.884, 10.446, 9.807], [3.134, 1.354, 9.412], [5.531, 4.643, 9.685], [9.786, 6.551, 11.389], [3.003, 5.303, 5.078], [2.064, 6.485, 7.242], [9.232, 0.024, 11.543], [8.452, 4.526, 9.896], [3.759, 2.86, 9.612], [4.406, 5.804, 12.353], [3.913, 1.186, 6.351], [8.514, 7.53, 11.322], [6.985, 3.942, 9.499], [5.15, 9.791, 11.954], [1.843, 6.128, 11.815], [9.46, 9.825, 6.132], [10.228, 4.61, 13.932], [7.665, 1.368, 7.964], [1.809, 9.397, 5.874], [7.973, 7.631, 9.79], [6.841, 5.403, 6.856], [6.835, 9.361, 7.883], [8.998, 8.978, 11.836], [9.842, 3.655, 9.991], [6.793, 7.977, 8.738], [0.389, 10.054, 5.348], [3.007, 0.001, 5.641], [4.469, 5.168, 18.973], [3.948, 2.685, 5.632], [4.023, 4.363, 9.034], [1.074, 7.456, 8.077], [0.328, 6.162, 5.311], [9.141, 1.09, 8.638], [9.542, 6.713, 6.189], [1.104, 2.499, 12.962], [3.537, 4.511, 7.405], [1.008, 6.921, 15.628], [2.751, 9.334, 14.35], [0.523, 4.761, 9.914], [3.166, 1.264, 7.796], [1.465, 8.93, 7.436], [9.826, 2.869, 11.39], [3.484, 7.971, 11.156], [2.218, 7.992, 5.112], [0.218, 0.275, 12.179], [7.209, 2.249, 11.975], [8.254, 5.712, 6.076], [1.738, 1.439, 10.288], [6.946, 0.243, 7.013], [1.533, 1.279, 11.925], [9.755, 9.187, 23.229], [2.751, 2.69, 21.66], [8.0, 5.094, 23.655], [8.003, 1.28, 22.14], [9.749, 2.692, 21.657], [4.502, 1.28, 22.143], [2.556, 3.153, 19.549], [6.835, 2.1, 17.881], [2.751, 7.938, 21.643], [1.003, 10.332, 23.661], [7.998, 1.598, 20.066], [8.006, 10.336, 23.661], [9.753, 5.41, 21.841], [6.253, 9.189, 23.233], [6.251, 10.664, 21.851], [1.004, 6.525, 22.123], [2.776, 7.224, 17.632], [8.065, 9.283, 19.755], [4.499, 10.335, 23.666], [2.26, 9.777, 18.828], [9.758, 7.938, 21.641], [2.753, 3.943, 23.241], [6.252, 3.946, 23.236], [8.0, 2.65, 23.612], [2.749, 7.943, 19.437], [9.751, 3.944, 23.239], [9.754, 10.664, 21.845], [3.133, 4.754, 18.188], [4.186, 10.683, 18.556], [7.725, 5.697, 18.148], [4.504, 2.648, 23.617], [5.872, 4.738, 18.283], [6.317, 8.323, 19.494], [1.003, 1.279, 22.139], [9.763, 3.057, 19.631], [8.1, 0.41, 16.354], [1.002, 7.889, 23.599], [9.656, 7.954, 19.376], [1.003, 5.088, 23.657], [9.934, 5.678, 15.802], [9.427, 6.775, 17.69], [6.566, 7.338, 17.793], [6.253, 5.411, 21.835], [8.005, 7.896, 23.594], [6.248, 2.691, 21.656], [2.754, 5.408, 21.843], [0.937, 0.641, 18.084], [8.003, 6.529, 22.121], [1.211, 0.358, 16.084], [4.504, 5.092, 23.657], [7.976, 6.766, 19.947], [2.752, 9.186, 23.231], [0.947, 1.595, 19.995], [8.113, 0.361, 18.393], [0.998, 2.645, 23.614], [3.389, 5.674, 15.399], [7.868, 3.479, 12.785], [4.445, 9.104, 19.786], [6.255, 7.941, 21.642], [0.944, 7.186, 19.956], [8.062, 4.169, 19.566], [0.863, 4.16, 19.616], [6.192, 10.032, 18.258], [9.722, 1.849, 18.002], [4.506, 7.895, 23.594], [3.556, 1.36, 14.596], [6.318, 2.979, 19.577], [2.752, 10.663, 21.847], [0.993, 4.657, 16.624], [6.427, 3.19, 15.193], [4.503, 6.527, 22.122], [7.864, 2.545, 16.116], [4.057, 10.089, 16.615], [8.213, 8.691, 14.622], [4.493, 6.589, 19.806], [9.913, 3.151, 13.242], [5.932, 7.355, 14.556], [6.074, 4.768, 13.72], [6.346, 9.216, 16.012], [2.754, 1.752, 18.112], [8.181, 6.072, 14.797], [4.45, 4.0, 20.119], [5.648, 2.013, 12.498], [9.36, 2.164, 14.565], [4.7, 0.648, 13.093], [8.067, 0.883, 12.29], [2.207, 5.932, 16.505], [9.681, 10.311, 14.815], [3.823, 7.392, 13.887], [2.975, 0.704, 12.324], [5.61, 10.51, 14.279], [10.025, 9.687, 18.344], [2.864, 10.576, 15.413], [4.735, 1.511, 19.956]]}, "run_times": ["melt and quench of 2 cells with the learned potential PET-MAD, 64 runs (166 atoms): 2,355 to 5,177 s each on 4 vCPUs (AMD EPYC, Intel Xeon).", "r²SCAN relaxation, 128 runs (166 atoms): 123 to 894 s each on 16 vCPUs (AMD EPYC, Intel Xeon).", "HSE06 single point, 4 runs (166 atoms): 862 to 1,132 s each on 16 vCPUs (Intel Xeon)."]}